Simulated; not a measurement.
{"formula": "CoSi", "space_group": "P2_13", "property": "relaxed structure and ground state", "method": {"name": "r²SCAN-L", "program": "VASP 6.6.1", "in_general": "The crystal is relaxed with density functional theory in VASP, a plane-wave PAW code, using r²SCAN-L, a meta-GGA functional that takes the density's Laplacian in place of the orbitals' kinetic energy, with spin. DFT starts from a learned potential's guess (PET-MAD or PET-OMat) where that lies near the starting structure, and from the starting structure too where the guess goes far. A few collinear magnetic orders are tried wherever a moment survives, and the relaxation keeps the starting symmetry unless such an order lowers it. All this is at 0 K, for perfectly ordered crystals, without zero-point energy, spin–orbit coupling, a Hubbard U or long-range dispersion forces. VASP gives the energies, forces and stresses, and our own optimiser moves the atoms and the cell, with the stress corrected for the finite cutoff. With moments it converges badly in VASP at these settings. In our tests on 16 small magnets a tenth of its runs failed, and only four crystals had a result after four or more hours on 16 CPUs. Four elements that it doesn't take here converged in it to energies that seem too low by over 0.1 eV per atom, and a compound could do the same.", "caveats": ["In our tests this functional took one or more elements, which it isn't run on, to energies that seem too low by over 0.1 eV per atom. A compound could do the same."]}, "structure": {"cell": {"a": 4.406}, "sites": [["Co", "4a", 0.1045, 0.1045, 0.1045], ["Si", "4a", 0.4066, 0.4066, 0.4066]], "relaxed_in": "r²SCAN-L", "starting_structure": "a measured one from the Crystallography Open Database", "before_relaxation": {"space_group": "P2_13", "cell": {"a": 4.438}, "sites": [["Co", "4a", 0.11, 0.11, 0.11], ["Si", "4a", 0.407, 0.407, 0.407]]}}, "values": {"volume_Å3_per_atom": 10.7, "density_g_per_cm3": 6.76, "formation_energy_eV_per_atom": -0.439, "band_gap_eV": 0.0, "magnetic_order": "none"}, "measured": ["Measured at an unlisted temperature: a = 4.438 Å (Boren, Arkiv foer Kemi, Mineralogi och Geologi, A 11, 1, 1933; COD 1010036). Cells that old were often given in kX units, and so may be 0.2% too short. The relaxed volume is 2.1% smaller. In the measured cell, the relaxed fractional coordinates put every atom within 0.05 Å of its measured place."], "notes_on_the_results": {"notes": ["Relaxed CoSi: space group P2_13, 8 atoms in the primitive cell, 10.70 Å³ per atom, 6.76 g/cm³", "Neighbours: Co has 7 Si (1 at 2.31, 3 at 2.32 and 3 at 2.42 Å) and 6 Co at 2.71 Å. Si has 7 Co (1 at 2.31, 3 at 2.32 and 3 at 2.42 Å) and 6 Si at 2.73 Å.", "Formation energy: −0.439 eV per atom, from ferromagnetic fcc Co (space group Fm-3m, not its usual form) and Si (space group Fd-3m).", "Magnetism: no moments. No lower state came from starting with parallel or opposed spins.", "Band gap (r²SCAN-L): none, as the valence and conduction bands overlap, by at least 0.21 eV. The density of states at the Fermi level, averaged over about 0.1 eV, is 0.16 per eV per atom."]}, "run_times": {"this_calculation": ["The learned potential PET-OMat, first guess at the structure, which DFT may not use (8 atoms): 12 s on 4 vCPUs (AMD EPYC).", "VASP, r²SCAN-L single point, 6 runs (8 atoms): from 52 s (250 k-points, light settings) to 4.0 min (250 k-points, spin-polarised, light settings) on 4 vCPUs (Intel Xeon), summing to 10 min.", "VASP, r²SCAN-L single point, 5 runs (spin-polarised, light settings): from 1.9 min (8 atoms, 250 k-points) to 16 min (16 atoms, 216 k-points) on 16 vCPUs, summing to 43 min.", "The learned potential PET-OMat, finite-difference Hessian to precondition DFT's relaxation (8 atoms): 11 s on 4 vCPUs (AMD EPYC).", "VASP, r²SCAN-L relaxation (8 atoms, 250 k-points, 3 steps): 1.9 min on 16 vCPUs (AMD EPYC).", "VASP, r²SCAN-L single point with band energies (8 atoms, 500 k-points, bands at 351 k-points): 2.9 min on 16 vCPUs (Intel Xeon).", "Together these used 13 vCPU-hours."]}}